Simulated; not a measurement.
{"formula": "Ba3S4Br2", "space_group": "C2/c", "property": "relaxed structure and formation energy", "method": {"name": "r²SCAN+rVV10", "program": "dft"}, "notes": ["A learned potential took the relaxation's first steps, and DFT finished it. No distortion of lower symmetry was looked for, except any that an order of spins or orbitals brings, so the crystal may be unstable against one.", "The hull is built from a list of measured and predicted phases of these elements, in the same method. Most of those were relaxed by a learned potential and then loosely by DFT, which in a few left the potential's cell as it was.", "A label such as Ba1 counts that element's sites, in the structure's order.", "The formation energy is relative to bcc Ba, orthorhombic S₈ and solid Br₂.", "Our list of phases has no other structure of this formula, so none was compared.", "The gap in r²SCAN+rVV10 is typically 20 to 30% too narrow, by our tests."], "values": {"formation_energy_eV_per_atom": -1.976, "energy_above_hull_meV_per_atom": 7, "cohesive_energy_eV_per_atom": 4.41, "band_gap_eV": 2.52, "gap_is_direct": false, "least_direct_gap_eV": 2.64, "density_g_per_cm3": 4.18, "volume_Å3_per_atom": 30.92, "magnetic_order": "none", "dimensions_of_bonding": 3, "is_polar": false, "nearest_neighbours_Å": {"S–S": 2.1, "Ba–S": 3.1, "Ba–Br": 3.3}, "neighbours": {"Ba1": "4 S (2 at 3.14 and 2 at 3.22 Å) and 4 Br (2 at 3.30 and 2 at 3.55 Å) [BaS₄Br₄ square antiprism]", "Ba2": "6 S at 3.10 to 3.22 Å and 3 Br (1 at 3.32, 1 at 3.42 and 1 at 4.03 Å)", "S1": "1 S at 2.10 Å and 4 Ba (1 at 3.14, 1 at 3.15 and 2 at 3.22 Å)", "S2": "1 S at 2.10 Å and 4 Ba at 3.10 to 3.22 Å", "Br": "5 Ba (4 at 3.30 to 3.55 and 1 at 4.03 Å)"}, "lowest_mixture_of_other_formulas": [{"formula": "BaS3", "space_group": "P-42_1m", "share_of_atoms": 0.444, "formation_energy_eV_per_atom": -1.321, "structure_is_from": "the Materials Project"}, {"formula": "BaBr2", "space_group": "Pnma", "share_of_atoms": 0.333, "formation_energy_eV_per_atom": -2.556, "structure_is_from": "the Materials Project"}, {"formula": "BaS", "space_group": "Fm-3m", "share_of_atoms": 0.222, "formation_energy_eV_per_atom": -2.448, "structure_is_from": "the Materials Project"}], "energy_above_that_mixture_meV_per_atom": 7}, "structure": {"cell": {"a": 14.488, "b": 9.805, "c": 8.056, "beta": 103.44}, "sites": [["Ba", "4e", 0, 0.1605, 0.25], ["Ba", "8f", 0.1722, 0.3998, 0.7542], ["S", "8f", 0.0341, 0.405, 0.0035], ["S", "8f", 0.1997, 0.293, 0.3982], ["Br", "8f", 0.1312, 0.0974, 0.9358]], "relaxed_in": "r²SCAN+rVV10", "before_relaxation": {"source": "a guess, made by putting other elements into another crystal's structure, and relaxing or resizing it with learned potentials", "space_group": "C2/c", "cell": {"a": 14.559, "b": 9.89, "c": 8.126, "beta": 103.56}, "sites": [["Ba", "4e", 0, 0.1618, 0.25], ["Ba", "8f", 0.1713, 0.3994, 0.7535], ["S", "8f", 0.0341, 0.4054, 0.0045], ["S", "8f", 0.2001, 0.2938, 0.3989], ["Br", "8f", 0.1312, 0.098, 0.9375]]}}, "notes_on_the_results": {"notes": ["Through its 4 S and 4 Br, Ba1 shares faces with 2 Ba, edges with 8 Ba, and corners with 6 Ba. Through its 6 S and 3 Br, Ba2 shares faces with 3 Ba, edges with 9 Ba, and corners with 3 Ba.", "The relaxed crystal is itself among the listed phases, one built by analogy with a form of Ba₃S₄I₂.", "No moments survive from a start with parallel spins.", "The band gap is indirect, from Γ to the zone-boundary point k = (0.5, 0.5, −0.5). The least direct gap lies at the zone-boundary point k = (0.5, 0.5, −0.5). Here k is in the reciprocal axes of the conventional cell."], "on_the_method": {"known_error": "On compounds with a large volume per atom in our tests, it missed measured formation enthalpies by 0.06 eV per atom and volumes by 1.7% on average. Its competing phases and elements may have used any of our builds. Put on one zero, their energies agreed within 0.13 meV per atom in nine of ten, but about one magnetic run in fifty ended in another state."}}, "run_times": {"relaxation_and_ground_state": ["The learned potential PET-MAD, first guess at the structure, which DFT may not use (18 atoms): 13 s on 4 vCPUs (AMD EPYC).", "r²SCAN+rVV10 single point, 2 runs (18 atoms): 12 s (24 k-points, spin-polarised) and 14 s (72 k-points) on 16 vCPUs (Intel Xeon).", "r²SCAN+rVV10 relaxation (18 atoms, 24 k-points, 5 steps): 13 s on 16 vCPUs (Intel Xeon).", "r²SCAN+rVV10 single point with band energies, 2 runs (18 atoms, 24 k-points): 11 s (bands at 49 k-points) and 25 s (bands at 68 k-points) on 16 vCPUs.", "Together these used 21 vCPU-minutes."]}}